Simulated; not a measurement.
{"formula": "K3NpSn2S6", "space_group": "C2/m", "property": "band gap", "method": {"name": "HSE06, without phonons or spin–orbit coupling", "program": "dft", "known_error": "In our tests HSE06 left no gap in two magnets that are measured to have one of about 1 eV or more."}, "notes": ["The calculation keeps the crystal's symmetry, so it could miss a gap that needs orbitals or charges to order, or atoms to pair.", "The remaining notes are on the crystal's structure and ground state.", "A partly filled 5f shell has several states in r²SCAN, and a calculation can end in one that is up to 0.1 eV per atom above the lowest, with another gap and another ranking of the magnetic orders.", "The ground state's moments on neptunium are the spins alone, without the orbital moments that spin–orbit coupling brings. The real moments on neptunium, and their order, may be quite different, or they may vanish.", "r²SCAN+rVV10 can give a metal moments that are too large, or that the real one lacks, and can choose the wrong order."], "structure": {"cell": {"a": 7.116, "b": 12.325, "c": 7.526, "beta": 108.33}, "sites": [["K", "2a", 0, 0, 0], ["K", "4g", 0, 0.3277, 0], ["Np", "2d", 0, 0.5, 0.5], ["Sn", "4h", 0, 0.1659, 0.5], ["S", "4i", 0.2478, 0, 0.704], ["S", "8j", 0.2277, 0.3397, 0.7026]], "relaxed_in": "r²SCAN+rVV10", "starting_structure": "a calculated one from the Alexandria database"}, "values": {"band_gap_eV": 0.0}, "ground_state": {"method": "r²SCAN+rVV10", "program": "dft", "energy_above_hull_meV_per_atom": 33, "band_gap_eV": 0.0, "band_gap_with_spin_orbit_eV": 0.0, "magnetic_order": "antiferromagnetic"}, "notes_on_the_results": {"notes": ["The remaining notes are on the crystal's structure and ground state.", "The ground state's Fermi level lies about 0.5 eV below a gap of about 0.5 eV, with 2 holes between them for every 24 atoms. r²SCAN puts the filled 5f levels of neptunium too high and the empty ones too low, which can close a gap."]}, "run_times": {"this_property": ["HSE06 single point with band energies, with its SCF unconverged, 2 runs (24 atoms, 18 k-points, bands at 11 k-points, spin-polarised): 2.0 to 3.2 min each on 32 vCPUs (Intel Xeon).", "PBEsol+U single point, 3 runs (24 atoms, 4 k-points, spin-polarised): 19 to 55 s each on 4 vCPUs (Intel Xeon), summing to 1.9 min.", "PBEsol+U single point (24 atoms, 4 k-points, spin-polarised): 63 s on 16 vCPUs (Intel Xeon).", "PBEsol+U search for the lowest filling of the orbitals (24 atoms, 4 k-points, spin-polarised, light settings): 2.6 min on 4 vCPUs (Intel Xeon).", "HSE06 single point with band energies (24 atoms, 18 k-points, bands at 11 k-points, spin-polarised): 15 min on 32 vCPUs (Intel Xeon).", "Together these used 11 vCPU-hours."]}}